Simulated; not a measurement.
{"formula": "Mg2GeSiN4", "space_group": "Pmn2_1", "property": "point defect", "of": {"defect": "Si on Ge's site"}, "method": {"name": "DD-RSH-CAM supercell at one k-point, with the atoms held where r²SCAN left them after a search in PBEsol, and corrected for its size", "program": "VASP 6.6.1, with our DFT code for the band gap and the permittivities, and pydefect 0.10.1 for the correction", "known_error": "This sort of defect wasn't checked systematically, but donors' levels deeper than 0.1 eV were 0.4 eV from measured ones on average, and anion vacancies' 0.2 eV."}, "notes": ["Charges from +2 to −2 were calculated, in a supercell of 64 atoms whose images lie 9.8 Å apart. There, at one mean-value k-point, away from Γ, VASP relaxed 17 defect structures with PBEsol, and then, with r²SCAN, the best at each charge that the defect held. A relaxation stops, often at its first step in the second functional, once it is predicted to gain under 4 meV more in the first or 8 meV in the second, and that gain is counted. One that runs out of steps may have up to 50 meV left. The size correction (after Kumagai and Oba) uses a static permittivity of 7.2 to 9.1 by axis.", "An electron that might trap itself beside it wasn't sought. Only the nearest neighbours are listed, so longer bonds may be left out.", "The remaining notes are on the crystal's structure and ground state.", "The gap in r²SCAN is typically 20 to 30% too narrow, by our tests."], "caution": "Some of these results are doubtful; see the notes after them.", "structure": {"cell": {"a": 6.137, "b": 5.701, "c": 5.083}, "sites": [["Mg", "4b", 0.2497, 0.1688, 0], ["Ge", "2a", 0, 0.3494, 0.4904], ["Si", "2a", 0, 0.657, 0.99], ["N", "2a", 0, 0.377, 0.1261], ["N", "2a", 0, 0.6393, 0.6487], ["N", "4b", 0.2395, 0.8121, 0.0858]], "relaxed_in": "r²SCAN", "starting_structure": "a calculated one from the Alexandria database"}, "values": {"host_band_gap_eV": 4.82, "stable_charges": null, "transition_levels": [{"charges": "+1/0", "above_valence_band_eV": null, "below_conduction_band_eV": null}]}, "ground_state": {"method": "r²SCAN", "program": "our DFT code", "energy_above_hull_meV_per_atom": 55, "magnetic_order": "none"}, "notes_on_the_results": {"notes": ["VASP then ran DD-RSH-CAM on two of the defect's structures and on the perfect cell, with the atoms held. Those are the states that were stable in r²SCAN or might become so, and the hybrid hasn't tested any other charge. The valence-band top is the perfect cell's highest level, moved by r²SCAN's step from its k-point to the true top, and the gap of 4.8 eV is DD-RSH-CAM's by our DFT code. DD-RSH-CAM's share of exact exchange falls from 100% at short range to 23% at long range, which is the inverse of the crystal's electronic permittivity, and is half way between at 0.3 Å.", "The study in r²SCAN has these doubts. A hole traps itself beside it by 0.28 eV, and in the perfect crystal by perhaps 0.25 eV, so the defect hardly binds it, and the energy and levels at a charge of +1 aren't counted. The hybrid ran only on its structures, so a level beside a charge of +1 isn't settled here either.", "As the Fermi level rises through the gap, the defect's charge seems to go from +1 to 0. (+1/0) isn't settled, and came out 0.51 eV above the valence-band top and 4.31 eV below the conduction-band bottom. No negative state was found to be stable in the gap.", "Counting from the valence-band top, the study from r²SCAN's energies, in HSE06's gap of 4.0 eV, has (+1/0) at 0.28 eV. That puts (+1/0) 3.69 eV below HSE06's conduction-band bottom. That study's energy at a charge of +1 isn't plain r²SCAN's, whose self-interaction tends to spread a carrier. The trapped hole's energy is taken from its orbital, as calculated in the same structure without that carrier. Not all of that study's levels are settled.", "At a charge of 0, it has 4 N at 1.74 to 1.80 Å, where Ge had 4 N at 1.84 to 1.91 Å. At a charge of +1, with one unpaired electron and 46% of the atoms' spin on one N, it has 4 N at 1.74 to 1.79 Å, where Ge had 4 N at 1.84 to 1.91 Å.", "At a charge of +1, DD-RSH-CAM leaves a force of 0.9 eV/Å, net of any in the perfect cell, on an atom, so that state might gain up to some tenths of an eV by relaxing."]}, "run_times": {"this_property": ["Our DFT code, r²SCAN DFPT permittivity and Born charges with their ground state (16 atoms, 54 k-points, further k-points of its own for the field's response): 25 s on 16 vCPUs (AMD EPYC).", "Our DFT code, RPA@r²SCAN dielectric matrix at one q-point with its ground state (16 atoms, 2 k-points, 742 empty bands, 150 eV screening cutoff): 12 s on 16 vCPUs (Intel Xeon).", "Our DFT code, DD-RSH-CAM single point (16 atoms, 36 k-points): 23 s on 16 vCPUs (AMD EPYC).", "Our DFT code, r²SCAN single point (16 atoms, 54 k-points): 10 s on 4 vCPUs (Intel Xeon 6975P-C).", "Our DFT code, HSE06 single point (16 atoms, 36 k-points): 36 s on 16 vCPUs (Intel Xeon).", "Our DFT code, r²SCAN single point with band energies (16 atoms, 108 k-points, bands at 4 k-points): 10 s on 4 vCPUs (AMD EPYC 9R45).", "Our DFT code, r²SCAN DFPT Γ-point phonons, permittivity and Born charges with their ground state (16 atoms, 54 k-points, further k-points of its own for the field's response): 78 s on 4 vCPUs (AMD EPYC 9R45).", "pydefect, finite-size charge corrections, 18 runs: 2 to 4 s each on 4 vCPUs, summing to 47 s.", "Its runs, timed or not, include those on the perfect crystal, and the semilocal search for the defect's structures."]}}